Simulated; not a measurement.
{"formula": "Cu3Sn", "space_group": "Pmmn", "property": "phonon-limited electrical resistivity", "method": {"name": "Harmonic phonons and their coupling to the electrons by linear response in PBEsol, with spin–orbit coupling, and then the Boltzmann equation, whose result our own script scales to the converged plasma energy", "program": "dft", "known_error": "In our tests on 16 heavy metals it gave 0.6 to 1.3 times the measured resistivities, and typically 0.85 times."}, "notes": ["The mesh of phonons stands for a supercell 13 Å wide. The electrons' smearing of 0.4 eV, with which the phonons were calculated, can hide a weak charge-density wave. For the sums over the Fermi surface, the phonons and their coupling were interpolated onto a much denser mesh.", "The resistivity that is given without an axis is the inverse of the conductivity's mean over directions, the mean free path is a mean too, and the plasma energy a root mean square.", "In our tests on 19 superconductors, which were without spin–orbit coupling, λ in PBEsol missed the value inferred from experiment by a factor of 1.4 on average.", "It's in PBEsol since we don't run r²SCAN's linear response with spin–orbit coupling.", "The remaining notes are on the crystal's structure and ground state.", "r²SCAN puts grey tin, the reference for Sn, about 0.1 eV per atom too far below white tin, the metal (against the real difference in Mehl et al., arXiv:2010.07168). So a metal's formation energy can be about 0.1 eV too high for each Sn atom, as our fit to measured intermetallics also finds, with a wide scatter. That changes its energy above the hull only where elemental Sn is a competing phase."], "caution": "Some of these results are doubtful; see the notes after them.", "values": {"resistivity_300K_microohm_cm": 6.1, "resistivity_by_axis_300K_microohm_cm": {"a": 5.4, "b": 6.2, "c": 6.9}, "resistivity_rise_300K_percent_per_K": 0.35, "resistivity_77K_microohm_cm": 1.1, "resistivity_of_8nm_wire_along_best_of_three_axes_300K_microohm_cm": 16, "current_weighted_mean_free_path_300K_nm": 17, "drude_lifetime_300K_fs": 15, "electronic_thermal_conductivity_by_wiedemann_franz_300K_W_per_m_K": 120, "plasma_energy_eV": 7.3, "plasma_energy_by_axis_eV": {"a": 7.6, "b": 7.3, "c": 7.1}, "root_mean_square_fermi_speed_1e6_m_per_s": 1.05, "states_of_both_spins_at_fermi_level_per_eV_per_atom": 0.26, "electron_phonon_coupling_lambda": 0.27, "transport_electron_phonon_coupling": 0.28, "phonon_energy_below_which_half_of_the_transport_coupling_lies_meV": 13, "phonon_energy_below_which_half_of_the_resistivity_at_77K_lies_meV": 12}, "measured": ["Measured on Cu3Sn (Cmcm): resistivity 8.93 μΩ cm (polycrystal, 295 K, van der Pauw).", "Measured on Cu3Sn (ε, orthorhombic, Cmcm): resistivity 8.8 μΩ cm.", "Measured on Cu3Sn (phase not stated): resistivity 8.93 μΩ cm (298 K).", "Measured on Cu3Sn (phase not stated): resistivity 8.9 μΩ cm."], "structure": {"origin_choice": 2, "cell": {"a": 4.288, "b": 5.46, "c": 4.792}, "sites": [["Cu", "2a", 0.25, 0.25, 0.201], ["Cu", "4e", 0.25, 0.503, 0.6553], ["Sn", "2b", 0.25, 0.75, 0.1578]], "relaxed_in": "r²SCAN", "starting_structure": "a calculated one from the Materials Project"}, "ground_state": {"method": "r²SCAN", "program": "dft", "energy_above_hull_meV_per_atom": 32, "magnetic_order": "none"}, "notes_on_the_results": {"notes": ["The values aren't for the structure given, but for the one to which it relaxes again in PBEsol without spin–orbit coupling, where its volume is 1.5% smaller.", "In μΩ cm, the resistivity is 1207 times the transport coupling, λ_tr, over the square of the plasma energy in eV, times 0.97 for how fully 300 K excites the phonons, and times 0.99 for the rest: the current favours the states that scatter least, and the bands change within kT of the Fermi level. The rise with temperature and the value at 77 K are by Ziman's formula, which at 77 K lay 10 to 80% above the full Boltzmann equation in our tests.", "The wire is a square one along a, the best of three directions at right angles, whose walls scatter every electron diffusely. Wires in other directions may differ: in our two tests on cubic metals, they gave up to 7% more in NiAl, and about twice as much in ReO₃.", "The mean free path isn't scaled to the converged plasma energy, and its convergence with the mesh for the Fermi surface wasn't checked. With an eighth of the points on the mesh for the Fermi surface, the resistivity comes out 2% lower, and changes by up to 2% along single directions, and the wire's differs by under 1%. The full mesh's density of states is within 3% of the converged one. The phonons' own mesh wasn't refined. The phonons were calculated directly at none of the wavevectors that would double the primitive cell, so an instability there could be missed.", "The remaining notes are on the crystal's structure and ground state.", "Another structure of this formula, one from the Materials Project in space group P6_3/mmc, lies 5 meV per atom below the crystal."]}, "run_times": {"this_property": ["PBEsol single point, 2 runs (8 atoms): 5 s (96 k-points) and 39 s (784 k-points) on 4 vCPUs.", "PBEsol relaxation (8 atoms, 336 k-points, 5 steps): 12 s on 4 vCPUs (Intel Xeon 6975P-C).", "PBEsol+SOC DFPT electron–phonon coupling with its ground state, Boltzmann resistivity and Eliashberg equations (8 atoms, 9×9×9 k-mesh, 3×3×3 q-mesh, 20×20×20 fine k- and q-mesh): 84 min on 60 vCPUs (Intel Xeon).", "Together these used 84 vCPU-hours."]}}